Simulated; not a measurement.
{"formula": "K2ReF8", "space_group": "Pnma", "property": "dielectric response", "method": {"name": "r²SCAN finite displacements for the vibrations and the Born charges, by forces and Berry phases, and HSE06 perturbation theory for the electronic permittivity, at 0 K, in its magnetic order", "program": "dft", "known_error": "In our tests of this method on magnetic insulators in which HSE06 gave a value, most of them with a U, the electronic permittivity was typically 5% from the measured one (12 crystals, whose mean errors reached 10%), and the static one typically 7% (15, many measured at room temperature, whose mean errors reached 21%), but no tested crystal had a moment on a 4d or 5d metal."}, "notes": ["Perturbation theory here doesn't take r²SCAN with spin, so the electronic permittivity is HSE06's, on the same structure.", "The indices and the reflectance, at normal incidence, hold well below the gap and above the vibrations, and the polarisability is by Clausius and Mossotti's relation. A single permittivity is a mean over directions, and the single index and the reflectance follow from the mean electronic permittivity. The principal indices are listed lowest first, and the birefringence is their spread.", "Tensors have x along a and y in the plane of a and b, and a Born tensor is that of the atom at its site's listed position, with a row for each direction of the field. An element's sites are numbered in the structure's order.", "The listed frequencies are harmonic, at Γ and transverse, with each degenerate set given once. Stability away from Γ wasn't calculated.", "The values leave out spin–orbit coupling.", "The remaining notes are on the crystal's structure and ground state.", "The magnetic orders were compared without spin–orbit coupling, which is strong on Re, and can change which is lowest.", "r²SCAN can choose the wrong magnetic order, or give one to a crystal that really has none."], "caution": "The crystal's structure or ground state is in some doubt; see the notes after the results.", "values": {"static_permittivity": 5.36, "electronic_permittivity": 2.21, "ionic_permittivity": 3.15, "refractive_index": 1.49, "principal_refractive_indices": [1.48, 1.48, 1.5], "birefringence": 0.02, "reflectance_below_the_gap": 0.038, "electronic_polarisability_Å3_per_formula_unit": 10.8, "static_permittivity_tensor": [[5.13, 0, 0], [0, 5.81, 0], [0, 0, 5.14]], "electronic_permittivity_tensor": [[2.19, 0, 0], [0, 2.25, 0], [0, 0, 2.19]], "born_charges_e": [{"site": "K1", "mean": 1.26, "tensor": [[1.2, 0, 0.21], [0, 1.42, 0], [0.15, 0, 1.15]]}, {"site": "K2", "mean": 1.25, "tensor": [[1.25, 0, -0.09], [0, 1.14, 0], [-0.15, 0, 1.36]]}, {"site": "Re", "mean": 4.54, "tensor": [[4.48, 0, -0.02], [0, 4.74, 0], [0.1, 0, 4.42]]}, {"site": "F1", "mean": -0.85, "tensor": [[-1.58, 0, -0.28], [0, -0.47, 0], [-0.24, 0, -0.5]]}, {"site": "F2", "mean": -0.89, "tensor": [[-0.51, 0, -0.13], [0, -0.52, 0], [-0.21, 0, -1.62]]}, {"site": "F3", "mean": -0.89, "tensor": [[-1.27, -0.56, 0.04], [-0.51, -0.9, 0.07], [0, 0.02, -0.51]]}, {"site": "F4", "mean": -0.86, "tensor": [[-0.62, 0.39, 0.14], [0.39, -1.35, -0.38], [0.13, -0.39, -0.61]]}, {"site": "F5", "mean": -0.9, "tensor": [[-0.53, 0.02, 0.06], [-0.02, -0.9, -0.5], [-0.01, -0.57, -1.27]]}], "infrared_active_frequencies_cm-1": [49, 60, 62, 75, 85, 95, 97, 99, 113, 114, 118, 127, 130, 150, 152, 155, 171, 175, 181, 249, 320, 322, 325, 331, 334, 349, 356, 357, 373, 383, 388, 392, 393, 399, 423, 428, 474, 478, 480, 487, 498, 500, 535, 540, 556, 571, 579, 647, 647], "permittivity_that_each_adds": [0.02, 0.08, 0.14, 0.04, 0.05, 0.0, 0.38, 0.15, 0.02, 0.04, 0.65, 0.27, 0.15, 0.07, 0.1, 0.01, 0.14, 0.0, 0.04, 0.0, 0.08, 0.09, 0.0, 0.0, 0.01, 0.1, 0.03, 0.04, 0.0, 0.0, 0.0, 0.01, 0.0, 0.01, 0.0, 0.0, 0.0, 0.01, 0.02, 0.0, 0.01, 0.01, 0.11, 0.12, 0.01, 0.14, 0.01, 0.0, 0.0], "other_optical_frequencies_cm-1": [37, 38, 40, 45, 51, 59, 60, 69, 73, 73, 84, 89, 91, 95, 96, 100, 104, 111, 113, 116, 117, 117, 124, 132, 132, 140, 148, 160, 165, 169, 172, 173, 176, 176, 248, 249, 250, 325, 325, 329, 331, 332, 333, 335, 349, 351, 353, 357, 367, 375, 377, 381, 382, 386, 392, 392, 395, 400, 405, 419, 424, 475, 477, 477, 477, 478, 487, 492, 495, 499, 501, 548, 559, 569, 570, 578, 580, 582, 648, 649], "highest_polar_longitudinal_frequency_cm-1": 649}, "structure": {"cell": {"a": 8.622, "b": 5.846, "c": 12.44}, "sites": [["K", "4c", 0.0519, 0.25, 0.2103], ["K", "4c", 0.17, 0.25, 0.56], ["Re", "4c", 0.2148, 0.25, 0.8778], ["F", "4c", -0.0022, 0.25, 0.839], ["F", "4c", 0.2657, 0.25, 0.0309], ["F", "8d", 0.1047, 0.549, 0.3872], ["F", "8d", 0.1303, 0.5264, 0.9352], ["F", "8d", 0.2064, 0.0484, 0.7526]], "relaxed_in": "r²SCAN", "starting_structure": "a measured one from the Crystallography Open Database"}, "ground_state": {"method": "r²SCAN", "program": "dft", "energy_above_hull_meV_per_atom": 0, "magnetic_order": "ferromagnetic", "kind_of_order_is_decided_in_this_method": false}, "notes_on_the_results": {"notes": ["Of the 3.15 that the ions add to the mean permittivity, 0.65 comes from the vibration at 118 cm⁻¹ (kinetic energy 82% K and 12% F), 0.38 from that at 97 cm⁻¹ (77% K and 18% F) and 0.27 from that at 127 cm⁻¹ (79% K and 16% F). The lowest vibration that adds 0.1 or more is at 62 cm⁻¹ (90% F), and adds 0.14. The polar vibrations' mean frequency, weighted by what each adds and taken over inverse squares, is 123 cm⁻¹. That leaves out those under 62 cm⁻¹, which together add only 0.10.", "The lowest optical vibration's kinetic energy is 49% Re and 42% F, and the highest one's 99% F.", "The structure's symmetry forbids piezoelectricity.", "For comparison, the crystal was relaxed again and calculated wholly in PBEsol, with a U of 2.5 eV on Re. Its volume there is 2.5% larger. Its gap on the k-mesh is then 2.03 eV. That gives a mean electronic permittivity of 2.31 and a static one of 6.49, with the lowest vibration at 33 cm⁻¹. That relaxation, and any run in PBEsol with phonons or Berry phases, count in this record's times, but not in its values.", "The remaining notes are on the crystal's structure and ground state.", "The magnetic order is undecided, since the lowest states are too close to rank with confidence.", "The gap depends on the order: in r²SCAN and on the same k-points, another state, with opposed spins and no net moment, has a gap that is 0.07 eV wider.", "Without a U, the gap in r²SCAN of a compound with moments on an open d shell can be several times too narrow."]}, "run_times": {"this_property": ["r²SCAN finite-difference Γ-point phonons with their ground state (44 atoms, 36 k-points, spin-polarised): 20 min on 16 vCPUs (Intel Xeon).", "r²SCAN single point with Berry-phase polarisation, 39 runs (44 atoms, 60 k-points, spin-polarised): 43 s to 4.4 min each on 16 vCPUs (Intel Xeon), summing to 75 min.", "HSE06 single point (44 atoms, 8 k-points, spin-polarised): 2.4 min on 16 vCPUs (Intel Xeon).", "HSE06 DFPT permittivity and Born charges with their ground state (44 atoms, 8 k-points, further k-points of its own for the field's response, spin-polarised): 19 min on 32 vCPUs (Intel Xeon).", "PBEsol+U single point, 2 runs (44 atoms, 16 k-points, spin-polarised): 66 to 69 s each on 4 vCPUs (Intel Xeon).", "PBEsol+U single point (44 atoms, 60 k-points, spin-polarised): 49 s on 16 vCPUs (Intel Xeon).", "PBEsol+U search for the lowest filling of the orbitals (44 atoms, 4 k-points, spin-polarised, light settings): 74 s on 4 vCPUs (Intel Xeon).", "PBEsol+U relaxation (44 atoms, 16 k-points, spin-polarised, 6 steps): 38 s on 16 vCPUs (Intel Xeon).", "PBEsol+U single point with band energies, 3 runs (44 atoms, 60 k-points, spin-polarised): from 27 s (bands at 6 k-points) to 79 s (bands at 44 k-points) on 16 vCPUs (Intel Xeon), summing to 3.0 min.", "PBEsol+U DFPT Γ-point phonons, permittivity and Born charges with their ground state (44 atoms, 45 k-points, further k-points of its own for the field's response, spin-polarised): 14 min on 16 vCPUs (Intel Xeon).", "Together these used 41 vCPU-hours."]}}